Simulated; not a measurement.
{"formula": "Sc3AuIn2", "space_group": "P4/mmm", "property": "magnetic moments under pressure", "method": {"name": "r²SCAN, from cells of slightly less and more volume with the shape and atoms relaxed, at 0 K", "program": "dft", "known_error": "In our tests of r²SCAN on three strongly magnetic metals, the net moment's fall with pressure was within 12% of the measured one in two of them, but three times too small in YFe₂, and in 29 crystals whose d ln m/d ln V was 1 or more, another meta-GGA found no magnetic order in half, and typically differed by a factor of two in the rest."}, "notes": ["The values leave out spin–orbit coupling.", "The remaining notes are on the crystal's structure and ground state.", "r²SCAN can give a metal moments that are too large, or that the real one lacks, and can choose the wrong order."], "caution": "The crystal's structure or ground state is in some doubt; see the notes after the results.", "structure": {"cell": {"a": 3.331, "c": 11.595}, "sites": [["Sc", "1a", 0, 0, 0], ["Sc", "2g", 0, 0, 0.3522], ["Au", "1d", 0.5, 0.5, 0.5], ["In", "2h", 0.5, 0.5, 0.1767]], "relaxed_in": "r²SCAN", "starting_structure": "a calculated one from the Alexandria database"}, "values": {"log_moment_slope_with_log_volume": -0.02, "hydrostatic_bulk_modulus_GPa": 80.2}, "ground_state": {"method": "r²SCAN", "program": "dft", "energy_above_hull_meV_per_atom": 30, "magnetic_order": "antiferromagnetic", "kind_of_order_is_decided_in_this_method": false}, "notes_on_the_results": {"notes": ["With 2% less and more volume (steps of 0.02 in ln V), and the shape and atoms relaxed, in the same magnetic order, the pressure changes by +1.68 and −1.53 GPa, which is a bulk modulus of 80.2 GPa. Each 1% of volume changes a by 0.37% and c by 0.27%.", "The integral of the spin density's size, which is 0.18 μB per atom, changes by −0.19% when squeezed and by −0.28% when stretched, so d ln m/d ln V is −0.02.", "The remaining notes are on the crystal's structure and ground state.", "The magnetic order is undecided, since the lowest states are too close to rank with confidence."]}, "run_times": {"this_property": ["r²SCAN relaxation in a fixed cell, 7 runs (12 atoms, 484 k-points, spin-polarised): from 23 s (1 step) to 80 s (2 steps) on 16 vCPUs (AMD EPYC), summing to 4.7 min."]}}